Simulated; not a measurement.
{"formula": "Sr2MgPt3Sn4", "space_group": "P-4m2", "property": "Bader charges", "method": {"name": "r²SCAN, with Bader's analysis of the density", "program": "our DFT code", "known_error": "In our tests on over 100 crystals, our DFT code's and VASP's mean charges of an element differed by 0.01 e in the median, and by about 0.3 e at most, in perchlorates, where our DFT code's match a calculation with all the electrons."}, "notes": ["Sites are numbered by element in the order of the structure's list, and are given only where an element's atoms differ by 0.05 e or more.", "A Bader charge is not an oxidation state: in a salt it's usually smaller, and in an alloy it also counts how the atoms share the space.", "Our own script averages the atoms' charges, and gives any maximum of the density on a bond between two like atoms of a non-metal or metalloid to those atoms.", "Electrons between the atoms, as in an electride, count as an atom's unless the density has a maximum there.", "The values leave out spin–orbit coupling."], "values": {"mean_charges_e": {"Sr": 1.42, "Mg": 1.51, "Pt": -1.45, "Sn": 0.0}, "charges_of_unlike_sites_e": {"Sn1": 0.54, "Sn2": 0.55, "Sn3": -0.55}, "mean_basin_volumes_Å3": {"Sr": 19.6, "Mg": 7.1, "Pt": 29.3, "Sn": 25.9}}, "structure": {"cell": {"a": 4.586, "c": 11.31}, "sites": [["Sr", "2g", 0, 0.5, 0.2525], ["Mg", "1a", 0, 0, 0], ["Pt", "1b", 0.5, 0.5, 0], ["Pt", "2g", 0, 0.5, 0.6241], ["Sn", "1c", 0.5, 0.5, 0.5], ["Sn", "1d", 0, 0, 0.5], ["Sn", "2g", 0, 0.5, 0.8597]], "relaxed_in": "r²SCAN", "starting_structure": "a calculated one from the Alexandria database"}, "ground_state": {"method": "r²SCAN", "program": "our DFT code", "energy_above_hull_meV_per_atom": 56, "magnetic_order": "none"}, "run_times": {"this_property": ["Our DFT code, r²SCAN single point with Bader charges (10 atoms, 384 k-points): 45 s on 4 vCPUs (AMD EPYC)."]}}